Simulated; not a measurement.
{"formula": "CaSn2P2", "space_group": "P6_3/mmc", "property": "spin–orbit splittings at the band edges", "method": {"name": "r²SCAN with spin–orbit coupling", "program": "dft", "known_error": "In our tests on 11 semiconductors with no atom heavier than tellurium, r²SCAN's split-off energies were typically 5% under the measured ones (in Carrier and Wei, arXiv:cond-mat/0403409), while its gaps are usually too narrow, and its spin splittings have had only one test against measurement (Sakano et al., arXiv:1205.3005)."}, "notes": ["The bands, and so the gap, were made self-consistent with spin–orbit coupling, with no atom moved.", "The crystal has an inversion, which with time reversal keeps every level twofold, so no band's spins are split.", "Coordinates of k are in the reciprocal axes of the conventional cell."], "caution": "The crystal's structure or ground state is in some doubt; see the notes after the results.", "values": {"r²SCAN_gap_without_the_coupling_eV": 0.6, "r²SCAN_gap_with_the_coupling_eV": 0.6, "valence_top_at": "Γ", "conduction_bottom_at": "near k = (0.37, 0, 0.01)", "valence_spin_splitting_meV": 0, "valence_spin_splitting_coefficient_α_eV_Å": 0, "conduction_spin_splitting_meV": 0, "conduction_spin_splitting_coefficient_α_eV_Å": 0}, "structure": {"cell": {"a": 3.918, "c": 21.569}, "sites": [["Ca", "2a", 0, 0, 0], ["Sn", "4f", "1/3", "2/3", 0.1502], ["P", "4f", "1/3", "2/3", 0.5846]], "relaxed_in": "r²SCAN+rVV10", "starting_structure": "a calculated one, made by putting other elements into a structure from the Materials Project or the Crystallography Open Database and relaxing it with the learned potential PET-OMat"}, "ground_state": {"method": "r²SCAN+rVV10", "program": "dft", "energy_above_hull_meV_per_atom": 58, "magnetic_order": "none"}, "notes_on_the_results": {"notes": ["Without the coupling, neither edge is a threefold level that lies clear of the other bands, so no split-off energy is given.", "The remaining notes are on the crystal's structure and ground state.", "The crystal lies 58 meV per atom above another structure of this formula, one from Alexandria in space group R-3m.", "At its size, the gap in r²SCAN+rVV10 is typically 20 to 40% too narrow, by our tests, and can be under half the real one."]}, "run_times": {"this_property": ["r²SCAN single point, 2 runs (10 atoms): 7 s (72 k-points) and 10 s (200 k-points) on 4 vCPUs (AMD EPYC).", "r²SCAN single point with band energies, 2 runs (10 atoms, 128 k-points): 13 s (bands at 13 k-points) and 19 s (bands at 67 k-points) on 4 vCPUs (AMD EPYC).", "r²SCAN+SOC single point with band energies (10 atoms, 98 k-points, with a search for the band edges over many further k-points): 14 s on 16 vCPUs (AMD EPYC).", "Together these used 7.0 vCPU-minutes."]}}